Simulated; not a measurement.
{"material": "Lu₃Si₅ on BAs(001)", "family": "semiconductors under one contact", "design": {"semiconductor": "BAs", "face": "(001)", "contact": "Lu3Si5"}, "name": "Lu₃Si₅ on BAs(001)", "semiconductor": "BAs", "semiconductor_face": "(001)", "contact": "Lu3Si5", "contact_structure": "AlB₂ type with ordered vacancies", "contact_space_group": "P-62m", "spin": "none, so any magnetic order is left out", "terminating_element": null, "segregated_element": null, "method": "Periodic cells of alternating semiconductor and contact, each with two interfaces and its own orientation of the contact, which takes the strain. The learned potential PET-MAD chose each cell's endings and arrangement. Our DFT code then relaxed all but the semiconductor's middle in r²SCAN (PAW, 480 eV). A barrier joins r²SCAN's Fermi level to the bulk's HSE06 band edges through the electrostatic potential in that middle, with spin–orbit coupling in the valence edge. It and the interface energy are means of the cell's two interfaces. The interface energy is against the bulk semiconductor and the strained contact, whose strain energy is the learned potential's, at the chemical potentials given, which are in the middle of any range that is left free, and against the pure element for any added atoms. That with no reservoir has each cell at the potentials that favour it least, of those that the two crystals allow. A relaxation has settled once its forces are under 0.12 eV/Å and the next step promises under 0.03 eV, or once they are under 0.35 eV/Å and two steps have gained under 0.03 eV.", "check_against_measurements": {"summary": "The calculated electron barriers were compared with 84 published values, for cleanly laid metals and a few silicides on 16 semiconductors, and their difference between two semiconductors under one contact was 0.42 eV off (root mean square), or 0.38 eV without two partly finished cases. Diamond, SiC, GaN and ZnO were then set aside, as their barriers had been 0.6 to 1.2 eV off in separate checks of changing the contact, and on the other eleven it was 0.30 eV off, against 0.58 eV for predicting none, with barriers that were 0.16 eV too low on average, and nearly 0.4 eV on ZnS, ZnTe and CdTe. The difference between two contacts on one III–V crystal was worse than predicting none, and so was that between two nitrides or other such compounds on Si or Ge. On Ge, counting a later comparison, six of the seven contacts that were calculated under 0.35 eV measure 0.49 to 0.60. The ordered alloys, InAs, GaSb, AlSb, AlP, BP, BAs, BeTe, CdSe, the polar faces of CdS, compound contacts on any of these but Si and Ge, hole barriers, interface energies and the effect of changing the face are unchecked.", "properties": {"electron barrier": {"bar": "missed, with an error in a change of 0.42 eV, against a bar of 0.40 and 1.50 for predicting no change, once two partly finished cases are counted", "least_change_taken_as_resolved": "0.45 eV"}}, "failed": {"a barrier's change between two contacts on one III–V crystal": "an error in a change of 0.22 eV, against a bar of 0.40 and 0.17 for predicting no change", "a barrier's change between two nitrides or other such compounds on Si or Ge": "an error in a change of 0.36 eV, against a bar of 0.40 and 0.26 for predicting no change"}}, "known_limit": "Where our DFT code holds a lanthanide's 4f shell in the core, it uses pslibrary's PAW files with an added f projector. That projector was set by agreement with VASP, so a repeat in VASP isn't wholly independent.", "notes": ["arsenic's chemical potential is against its layers as r²SCAN relaxed them, which lie much further apart than in grey arsenic", "the 4f electrons of Lu are held in the core, as for a trivalent atom", "every interface is clean and at 0 K; the search lets the outer 3 to 4 Å of each crystal mix, which for a reactive metal can take up most or all of the contact, as that may be only 11 Å thick", "the search is short and can miss the lowest arrangement, and the barriers have no image lowering or band bending", "the k-mesh is shifted to leave out the zone's centre, so states at a band's very edge aren't sampled; a negative barrier means that the Fermi level lies in the band, and its size is rough", "VASP supplied the band edges' small steps from the k-mesh to the true extrema, and the spin–orbit shift"], "caution": "Some of these results are doubtful; see the notes after them.", "electron_barrier_eV": 1.16, "hole_barrier_eV": 0.6, "hse06_band_gap_eV": 1.76, "interface_energy_J_per_m2": 0.28, "interface_energy_with_no_reservoir_J_per_m2": 0.97, "values_are": "means over the cells", "cells_without_a_result": 0, "barrier_standard_error_eV": 0.11, "barrier_standard_error_is": "from these cells' scatter", "chemical_potentials_against_the_elements_eV": {"B": -0.1, "As": -0.1, "Lu": -0.87, "Si": -0.52}, "cells": [{"contact_face": "(10-11)", "contact_strains_percent": [5.0, -1.9], "area_angstrom2": 45.8, "formula": "As41B36Lu16Si20", "electron_barrier_eV": 0.98, "hole_barrier_eV": 0.78, "interface_energy_J_per_m2": 0.27, "rough_electron_barriers_at_the_semiconductors_upper_and_lower_faces_from_the_field_in_its_middle_eV": [1.14, 0.83], "k_mesh": [4, 4, 1], "largest_force_eV_per_angstrom": 0.099, "relaxation_settled": true, "thickest_mixed_layer_angstrom": 0.6, "contact_atoms": 36, "contact_atoms_over_3.6_angstrom_from_the_semiconductors": 28, "structure_from_the_learned_potential": {"lattice_angstrom": [[-6.769, 0.0, 0.0], [-3.384, -6.769, 0.0], [1.532, -1.884, 39.625]], "species": ["Lu", "Si", "Si", "Lu", "Si", "Si", "Lu", "Lu", "Lu", "As", "As", "As", "As", "B", "B", "B", "B", "As", "As", "As", "As", "B", "B", "B", "B", "As", "As", "As", "As", "B", "B", "B", "B", "As", "As", "As", "As", "B", "B", "B", "B", "As", "As", "As", "As", "B", "B", "B", "B", "As", "As", "As", "As", "B", "B", "B", "B", "As", "As", "As", "As", "B", "B", "B", "B", "As", "As", "As", "As", "B", "B", "B", "B", "As", "As", "As", "As", "B", "B", "B", "B", "As", "As", "As", "As", "Lu", "As", "Lu", "Si", "Lu", "Si", "Si", "Lu", "Si", "Si", "Lu", "Si", "Lu", "Si", "Si", "Lu", "Si", "Si", "Lu", "Si", "Lu", "Si", "Si", "Lu", "Si", "Si", "Lu", "Si"], "cartesian_positions_angstrom": [[-6.542, -4.54, -16.324], [-1.66, -0.828, -15.908], [-4.184, -0.34, -15.511], [-3.337, -2.96, -15.205], [-4.48, -5.565, -14.683], [-8.835, -5.348, -14.659], [-6.432, -1.281, -13.887], [-6.747, -5.209, -12.775], [-3.368, -5.061, -12.188], [-5.168, -3.158, -11.475], [-1.605, -3.11, -11.451], [-5.052, -0.225, -11.358], [-1.704, -0.278, -11.36], [-3.385, -3.304, -10.245], [-6.764, -0.044, -10.149], [-6.767, -3.332, -10.159], [-3.374, -0.06, -10.143], [-3.386, -5.054, -9.019], [-6.767, -5.07, -9.017], [-3.386, -1.714, -8.919], [-6.762, -1.689, -8.899], [-8.454, -5.068, -7.808], [-5.085, -5.064, -7.805], [-1.692, -1.698, -7.747], [-5.073, -1.697, -7.742], [-5.078, -6.756, -6.586], [-8.46, -6.755, -6.584], [-8.459, -3.395, -6.574], [-5.077, -3.393, -6.571], [-6.77, 0.009, -5.388], [-3.384, 0.014, -5.386], [-6.769, -3.393, -5.377], [-3.384, -3.394, -5.379], [-3.384, -5.078, -4.184], [-6.769, -5.076, -4.183], [-6.769, -1.689, -4.193], [-3.384, -1.688, -4.194], [-5.077, -1.692, -2.992], [-1.692, -1.692, -2.992], [-5.077, -5.077, -2.992], [-8.461, -5.077, -2.992], [-5.077, 0.0, -1.795], [-1.692, 0.0, -1.795], [-5.077, -3.384, -1.795], [-8.461, -3.384, -1.795], [-3.384, -3.384, -0.598], [-6.769, -3.384, -0.598], [-6.769, 0.0, -0.598], [-3.384, 0.0, -0.598], [-3.384, -1.692, 0.598], [-6.769, -1.692, 0.598], [-3.384, -5.077, 0.598], [-6.769, -5.077, 0.598], [-8.461, -5.077, 1.795], [-5.077, -5.077, 1.795], [-5.077, -1.692, 1.795], [-1.692, -1.692, 1.795], [-8.461, -3.384, 2.992], [-5.077, -3.384, 2.992], [-5.077, 0.0, 2.992], [-1.692, 0.0, 2.992], [-3.386, 0.001, 4.188], [-6.77, -0.002, 4.189], [-3.381, -3.387, 4.184], [-6.772, -3.385, 4.186], [-6.766, -5.07, 5.386], [-3.389, -5.075, 5.383], [-3.384, -1.697, 5.379], [-6.77, -1.699, 5.387], [-8.465, -5.086, 6.569], [-5.071, -1.731, 6.574], [-1.699, -1.666, 6.578], [-5.075, -5.065, 6.593], [-1.702, -3.368, 7.734], [-5.055, -0.044, 7.727], [-5.074, -6.728, 7.8], [-5.083, -3.406, 7.834], [-6.717, -0.037, 8.943], [-3.41, -0.002, 8.975], [-6.83, -3.381, 8.984], [-3.357, -3.335, 9.028], [-2.916, -5.112, 10.069], [-6.914, -1.664, 10.176], [-7.082, -5.099, 10.188], [-3.3, -1.643, 10.251], [-5.24, -3.254, 11.674], [-3.843, -5.63, 12.281], [-1.631, -1.371, 12.616], [-7.444, -3.919, 13.269], [-8.392, -6.508, 13.715], [-3.835, -2.463, 14.152], [-6.215, -2.258, 14.294], [-5.165, -4.904, 14.803], [-2.763, -0.723, 15.312], [-0.295, -0.412, 15.592], [-8.39, -3.31, 15.946], [-7.754, -6.027, 16.429], [-4.992, -1.959, 16.928], [-3.721, -4.796, 17.294], [-6.185, -4.508, 17.49], [-1.77, -0.368, 18.038], [-2.782, -2.997, 18.581], [-7.106, -2.708, 18.8], [-8.384, -5.552, 19.171], [-4.324, -1.499, 19.646], [-4.994, -4.193, 20.15], [-0.346, -0.267, 20.521], [-2.79, 0.01, 20.713], [-1.765, -2.605, 21.308], [-2.798, -5.224, 21.788], [-7.13, -4.969, 21.981], [-4.999, -1.041, 22.354], [-4.272, -3.706, 22.979]]}, "structure_relaxed_in_r2scan": {"lattice_angstrom": [[-6.769, 0.0, 0.0], [-3.384, -6.769, 0.0], [1.493, -1.988, 39.768]], "species": ["Lu", "Si", "Si", "Lu", "Si", "Si", "Lu", "Lu", "Lu", "As", "As", "As", "As", "B", "B", "B", "B", "As", "As", "As", "As", "B", "B", "B", "B", "As", "As", "As", "As", "B", "B", "B", "B", "As", "As", "As", "As", "B", "B", "B", "B", "As", "As", "As", "As", "B", "B", "B", "B", "As", "As", "As", "As", "B", "B", "B", "B", "As", "As", "As", "As", "B", "B", "B", "B", "As", "As", "As", "As", "B", "B", "B", "B", "As", "As", "As", "As", "B", "B", "B", "B", "As", "As", "As", "As", "Lu", "As", "Lu", "Si", "Lu", "Si", "Si", "Lu", "Si", "Si", "Lu", "Si", "Lu", "Si", "Si", "Lu", "Si", "Si", "Lu", "Si", "Lu", "Si", "Si", "Lu", "Si", "Si", "Lu", "Si"], "cartesian_positions_angstrom": [[-6.512, -4.47, -16.431], [-1.648, -0.728, -16.026], [-4.144, -0.262, -15.566], [-3.304, -2.913, -15.328], [-4.45, -5.519, -14.738], [-8.83, -5.297, -14.707], [-6.358, -1.235, -14.041], [-6.692, -5.22, -12.97], [-3.354, -5.105, -12.236], [-5.193, -3.236, -11.471], [-1.622, -3.111, -11.424], [-5.032, -0.22, -11.383], [-1.723, -0.308, -11.354], [-3.404, -3.331, -10.234], [-6.764, -0.047, -10.158], [-6.779, -3.343, -10.149], [-3.386, -0.079, -10.128], [-3.398, -5.066, -9.008], [-6.779, -5.085, -9.002], [-3.4, -1.724, -8.92], [-6.758, -1.701, -8.913], [-8.465, -5.08, -7.797], [-5.091, -5.075, -7.794], [-1.695, -1.708, -7.748], [-5.079, -1.707, -7.73], [-5.082, -6.766, -6.582], [-8.466, -6.764, -6.576], [-8.46, -3.402, -6.571], [-5.082, -3.402, -6.564], [-6.774, 0.0, -5.382], [-3.387, 0.007, -5.381], [-6.772, -3.397, -5.372], [-3.385, -3.395, -5.377], [-3.385, -5.081, -4.182], [-6.77, -5.08, -4.179], [-6.771, -1.695, -4.188], [-3.385, -1.694, -4.19], [-5.077, -1.692, -2.992], [-1.692, -1.692, -2.992], [-5.077, -5.077, -2.992], [-8.461, -5.077, -2.992], [-5.077, 0.0, -1.795], [-1.692, 0.0, -1.795], [-5.077, -3.384, -1.795], [-8.461, -3.384, -1.795], [-3.384, -3.384, -0.598], [-6.769, -3.384, -0.598], [-6.769, 0.0, -0.598], [-3.384, 0.0, -0.598], [-3.384, -1.692, 0.598], [-6.769, -1.692, 0.598], [-3.384, -5.077, 0.598], [-6.769, -5.077, 0.598], [-8.461, -5.077, 1.795], [-5.077, -5.077, 1.795], [-5.077, -1.692, 1.795], [-1.692, -1.692, 1.795], [-8.461, -3.384, 2.992], [-5.077, -3.384, 2.992], [-5.077, 0.0, 2.992], [-1.692, 0.0, 2.992], [-3.387, -0.0, 4.186], [-6.767, -0.004, 4.188], [-3.381, -3.389, 4.184], [-6.772, -3.387, 4.183], [-6.766, -5.074, 5.379], [-3.389, -5.08, 5.381], [-3.385, -1.697, 5.376], [-6.771, -1.701, 5.382], [-8.461, -5.081, 6.562], [-5.073, -1.734, 6.57], [-1.698, -1.667, 6.577], [-5.079, -5.076, 6.584], [-1.696, -3.362, 7.738], [-5.058, -0.042, 7.714], [-5.081, -6.739, 7.8], [-5.082, -3.417, 7.815], [-6.714, -0.023, 8.934], [-3.425, -0.009, 8.97], [-6.826, -3.378, 8.981], [-3.344, -3.35, 9.014], [-2.915, -5.116, 10.089], [-6.834, -1.646, 10.165], [-7.095, -5.099, 10.178], [-3.355, -1.666, 10.226], [-5.26, -3.215, 11.738], [-3.842, -5.619, 12.299], [-1.65, -1.37, 12.573], [-7.463, -3.899, 13.283], [-8.424, -6.47, 13.783], [-3.839, -2.429, 14.149], [-6.233, -2.224, 14.291], [-5.157, -4.859, 14.813], [-2.735, -0.686, 15.299], [-0.299, -0.413, 15.622], [-8.353, -3.259, 15.993], [-7.662, -5.998, 16.449], [-4.957, -1.95, 16.922], [-3.722, -4.765, 17.313], [-6.149, -4.492, 17.524], [-1.813, -0.352, 18.05], [-2.776, -2.994, 18.618], [-7.134, -2.735, 18.797], [-8.367, -5.526, 19.206], [-4.294, -1.491, 19.664], [-4.979, -4.209, 20.186], [-0.372, -0.246, 20.555], [-2.784, -0.0, 20.753], [-1.807, -2.622, 21.36], [-2.812, -5.248, 21.854], [-7.156, -5.005, 21.994], [-4.982, -1.043, 22.421], [-4.265, -3.731, 22.995]]}}, {"contact_face": "(11-21)", "contact_strains_percent": [3.2, -4.1], "area_angstrom2": 57.3, "formula": "As51B45Lu19Si24", "electron_barrier_eV": 1.36, "hole_barrier_eV": 0.4, "interface_energy_J_per_m2": 0.27, "rough_electron_barriers_at_the_semiconductors_upper_and_lower_faces_from_the_field_in_its_middle_eV": [1.44, 1.29], "k_mesh": [4, 4, 1], "largest_force_eV_per_angstrom": 0.088, "relaxation_settled": true, "thickest_mixed_layer_angstrom": 0.8, "contact_atoms": 43, "contact_atoms_over_3.6_angstrom_from_the_semiconductors": 29, "structure_from_the_learned_potential": {"lattice_angstrom": [[3.384, 6.769, 0.0], [-6.769, 3.384, 0.0], [-4.562, -0.918, 38.603]], "species": ["Lu", "Si", "Si", "Lu", "Lu", "Si", "Si", "Si", "Si", "Lu", "Lu", "Lu", "Lu", "As", "As", "As", "As", "As", "B", "B", "B", "B", "B", "As", "As", "As", "As", "As", "B", "B", "B", "B", "B", "As", "As", "As", "As", "As", "B", "B", "B", "B", "B", "As", "As", "As", "As", "As", "B", "B", "B", "B", "B", "As", "As", "As", "As", "As", "B", "B", "B", "B", "B", "As", "As", "As", "As", "As", "B", "B", "B", "B", "B", "As", "As", "As", "As", "As", "B", "B", "B", "B", "B", "As", "As", "As", "As", "As", "B", "B", "B", "B", "B", "As", "As", "As", "As", "As", "B", "B", "B", "B", "B", "As", "As", "As", "As", "As", "Lu", "Si", "Lu", "Lu", "Si", "As", "Si", "Si", "Si", "Lu", "Lu", "Lu", "Si", "Si", "Si", "Si", "Si", "Lu", "Lu", "Lu", "Si", "Si", "Si", "Si", "Si", "Lu", "Lu", "Lu", "Si", "Si", "Si"], "cartesian_positions_angstrom": [[-5.646, 2.954, -16.22], [-2.73, 2.405, -16.199], [-3.615, 4.972, -16.087], [0.259, 2.824, -16.086], [-1.048, 6.468, -15.956], [-3.84, 7.299, -15.632], [1.91, 7.288, -15.36], [-1.564, 4.004, -14.497], [-2.661, 8.307, -13.91], [1.22, 5.052, -13.647], [-3.248, 1.899, -13.389], [-3.154, 5.693, -13.073], [0.078, 1.234, -12.929], [-1.705, 3.578, -11.49], [1.632, 3.27, -11.452], [1.596, 6.689, -11.428], [-5.0, 3.018, -11.304], [-1.604, 7.111, -11.272], [-0.03, 3.384, -10.224], [3.347, 6.739, -10.221], [-3.412, 6.783, -10.203], [-3.328, 3.361, -10.135], [0.038, 6.818, -10.082], [-0.014, 1.686, -9.016], [-3.375, 5.088, -8.997], [-0.007, 5.074, -8.975], [-3.436, 8.459, -8.97], [-3.32, 1.712, -8.896], [-5.082, 5.087, -7.811], [-1.694, 5.073, -7.786], [-1.698, 8.467, -7.789], [1.67, 5.078, -7.762], [-1.654, 1.687, -7.738], [-5.083, 3.394, -6.595], [-1.695, 6.77, -6.589], [1.688, 3.382, -6.585], [-1.678, 3.39, -6.571], [1.7, 6.765, -6.562], [-0.004, 6.772, -5.383], [-3.386, 3.386, -5.392], [-3.386, 6.766, -5.389], [-6.763, 3.383, -5.377], [0.004, 3.39, -5.375], [-3.387, 1.696, -4.19], [-3.385, 5.076, -4.191], [-3.382, 8.459, -4.188], [0.001, 1.694, -4.185], [0.002, 5.081, -4.185], [1.692, 5.077, -2.992], [-1.692, 1.692, -2.992], [-1.692, 5.077, -2.992], [-1.692, 8.461, -2.992], [-5.077, 5.077, -2.992], [1.692, 6.769, -1.795], [-1.692, 3.384, -1.795], [-1.692, 6.769, -1.795], [-5.077, 3.384, -1.795], [1.692, 3.384, -1.795], [-3.384, 6.769, -0.598], [-6.769, 3.384, -0.598], [0.0, 3.384, -0.598], [0.0, 6.769, -0.598], [-3.384, 3.384, -0.598], [-3.384, 8.461, 0.598], [0.0, 1.692, 0.598], [0.0, 5.077, 0.598], [-3.384, 1.692, 0.598], [-3.384, 5.077, 0.598], [-1.692, 5.077, 1.795], [-1.692, 8.461, 1.795], [-5.077, 5.077, 1.795], [1.692, 5.077, 1.795], [-1.692, 1.692, 1.795], [-1.692, 6.769, 2.992], [-5.077, 3.384, 2.992], [-5.077, 6.769, 2.992], [1.692, 6.769, 2.992], [-1.692, 3.384, 2.992], [0.001, 3.379, 4.184], [0.0, 6.761, 4.191], [-3.386, 3.383, 4.184], [-3.386, 6.774, 4.189], [-3.385, 10.154, 4.188], [0.012, 5.06, 5.388], [-3.386, 1.69, 5.382], [-3.394, 5.079, 5.375], [-3.394, 8.47, 5.395], [0.006, 1.692, 5.384], [-1.697, 5.063, 6.546], [-1.688, 1.655, 6.568], [-1.698, 8.5, 6.58], [-5.076, 5.107, 6.59], [1.693, 5.053, 6.624], [-1.694, 6.774, 7.692], [-1.695, 3.346, 7.717], [-5.087, 3.455, 7.791], [1.676, 6.739, 7.813], [-5.051, 6.753, 7.872], [-3.361, 3.394, 8.936], [-0.073, 6.786, 8.933], [-0.048, 3.391, 8.979], [-3.275, 6.76, 9.014], [3.365, 6.76, 9.034], [-0.301, 8.503, 10.129], [-0.253, 5.093, 10.13], [-2.875, 5.013, 10.193], [-0.345, 1.698, 10.197], [-2.968, 8.44, 10.235], [1.818, 6.112, 12.208], [-5.956, 4.76, 12.246], [-2.28, 2.627, 12.473], [-3.481, 6.354, 12.553], [0.517, 3.662, 12.875], [-0.705, 7.193, 12.991], [-3.921, 4.092, 14.25], [1.924, 4.576, 14.646], [1.073, 7.162, 14.783], [-0.895, 5.082, 14.924], [0.268, 1.795, 15.05], [-1.91, 8.463, 15.103], [-3.609, 6.092, 15.452], [-2.45, 2.688, 15.462], [2.974, 6.412, 16.711], [-1.125, 3.568, 17.291], [-2.009, 6.205, 17.29], [-3.958, 4.094, 17.464], [0.572, 7.59, 17.588], [1.767, 4.009, 17.576], [-2.207, 8.48, 17.951], [0.092, 1.633, 17.951], [-0.078, 5.384, 19.224], [-4.212, 2.56, 19.8], [-5.088, 5.148, 19.843], [3.11, 6.441, 20.03], [-2.506, 6.6, 20.136], [-1.306, 2.983, 20.095], [1.494, 4.051, 20.468], [0.433, 7.395, 20.442], [-3.144, 4.43, 21.793]]}, "structure_relaxed_in_r2scan": {"lattice_angstrom": [[3.384, 6.769, 0.0], [-6.769, 3.384, 0.0], [-4.61, -1.063, 38.75]], "species": ["Lu", "Si", "Si", "Lu", "Lu", "Si", "Si", "Si", "Si", "Lu", "Lu", "Lu", "Lu", "As", "As", "As", "As", "As", "B", "B", "B", "B", "B", "As", "As", "As", "As", "As", "B", "B", "B", "B", "B", "As", "As", "As", "As", "As", "B", "B", "B", "B", "B", "As", "As", "As", "As", "As", "B", "B", "B", "B", "B", "As", "As", "As", "As", "As", "B", "B", "B", "B", "B", "As", "As", "As", "As", "As", "B", "B", "B", "B", "B", "As", "As", "As", "As", "As", "B", "B", "B", "B", "B", "As", "As", "As", "As", "As", "B", "B", "B", "B", "B", "As", "As", "As", "As", "As", "B", "B", "B", "B", "B", "As", "As", "As", "As", "As", "Lu", "Si", "Lu", "Lu", "Si", "As", "Si", "Si", "Si", "Lu", "Lu", "Lu", "Si", "Si", "Si", "Si", "Si", "Lu", "Lu", "Lu", "Si", "Si", "Si", "Si", "Si", "Lu", "Lu", "Lu", "Si", "Si", "Si"], "cartesian_positions_angstrom": [[-5.711, 2.948, -16.328], [-2.77, 2.396, -16.303], [-3.656, 5.034, -16.21], [0.225, 2.83, -16.152], [-1.102, 6.53, -16.048], [-3.88, 7.315, -15.665], [1.83, 7.296, -15.398], [-1.678, 4.085, -14.665], [-2.711, 8.341, -13.938], [1.132, 5.041, -13.685], [-3.248, 1.954, -13.441], [-3.178, 5.705, -13.098], [0.07, 1.15, -12.992], [-1.727, 3.513, -11.459], [1.612, 3.325, -11.458], [1.589, 6.705, -11.433], [-4.976, 3.106, -11.339], [-1.614, 6.965, -11.292], [-0.045, 3.388, -10.225], [3.361, 6.75, -10.253], [-3.409, 6.768, -10.22], [-3.336, 3.375, -10.132], [0.021, 6.799, -10.1], [-0.012, 1.688, -9.016], [-3.388, 5.087, -8.978], [-0.006, 5.067, -8.972], [-3.419, 8.457, -9.005], [-3.346, 1.703, -8.913], [-5.09, 5.084, -7.796], [-1.696, 5.076, -7.778], [-1.704, 8.462, -7.789], [1.681, 5.079, -7.776], [-1.665, 1.684, -7.751], [-5.086, 3.388, -6.59], [-1.698, 6.77, -6.582], [1.69, 3.385, -6.584], [-1.683, 3.386, -6.574], [1.698, 6.764, -6.567], [-0.003, 6.771, -5.383], [-3.387, 3.381, -5.391], [-3.388, 6.765, -5.384], [-6.768, 3.382, -5.378], [0.003, 3.391, -5.379], [-3.385, 1.693, -4.189], [-3.385, 5.074, -4.19], [-3.383, 8.46, -4.186], [0.001, 1.694, -4.186], [0.001, 5.08, -4.185], [1.692, 5.077, -2.992], [-1.692, 1.692, -2.992], [-1.692, 5.077, -2.992], [-1.692, 8.461, -2.992], [-5.077, 5.077, -2.992], [1.692, 6.769, -1.795], [-1.692, 3.384, -1.795], [-1.692, 6.769, -1.795], [-5.077, 3.384, -1.795], [1.692, 3.384, -1.795], [-3.384, 6.769, -0.598], [-6.769, 3.384, -0.598], [0.0, 3.384, -0.598], [0.0, 6.769, -0.598], [-3.384, 3.384, -0.598], [-3.384, 8.461, 0.598], [0.0, 1.692, 0.598], [0.0, 5.077, 0.598], [-3.384, 1.692, 0.598], [-3.384, 5.077, 0.598], [-1.692, 5.077, 1.795], [-1.692, 8.461, 1.795], [-5.077, 5.077, 1.795], [1.692, 5.077, 1.795], [-1.692, 1.692, 1.795], [-1.692, 6.769, 2.992], [-5.077, 3.384, 2.992], [-5.077, 6.769, 2.992], [1.692, 6.769, 2.992], [-1.692, 3.384, 2.992], [0.001, 3.384, 4.183], [0.002, 6.768, 4.19], [-3.384, 3.388, 4.183], [-3.384, 6.778, 4.19], [-3.385, 10.16, 4.186], [0.014, 5.068, 5.384], [-3.38, 1.7, 5.379], [-3.393, 5.083, 5.377], [-3.392, 8.48, 5.39], [0.007, 1.699, 5.383], [-1.689, 5.072, 6.542], [-1.682, 1.664, 6.57], [-1.695, 8.509, 6.568], [-5.077, 5.106, 6.594], [1.695, 5.059, 6.617], [-1.686, 6.793, 7.687], [-1.683, 3.358, 7.72], [-5.083, 3.452, 7.8], [1.683, 6.747, 7.808], [-5.055, 6.76, 7.86], [-3.346, 3.394, 8.943], [-0.067, 6.799, 8.928], [-0.043, 3.394, 8.993], [-3.272, 6.748, 8.996], [3.373, 6.746, 9.051], [-0.249, 8.508, 10.136], [-0.268, 5.115, 10.124], [-2.891, 5.028, 10.174], [-0.326, 1.688, 10.222], [-3.009, 8.406, 10.24], [1.771, 5.954, 12.202], [-5.95, 4.697, 12.299], [-2.18, 2.453, 12.561], [-3.48, 6.306, 12.596], [0.472, 3.588, 12.908], [-0.7, 7.096, 13.017], [-3.879, 4.012, 14.238], [1.937, 4.475, 14.669], [1.048, 7.07, 14.804], [-0.958, 4.985, 14.959], [0.294, 1.767, 15.132], [-1.87, 8.341, 15.182], [-3.623, 5.996, 15.494], [-2.469, 2.58, 15.496], [2.987, 6.321, 16.732], [-1.143, 3.445, 17.335], [-2.031, 6.121, 17.351], [-4.03, 3.98, 17.453], [0.558, 7.53, 17.668], [1.785, 3.872, 17.668], [-2.245, 8.371, 18.031], [0.028, 1.519, 18.021], [-0.081, 5.283, 19.29], [-4.254, 2.444, 19.861], [-5.183, 5.043, 19.871], [2.995, 6.306, 20.037], [-2.561, 6.515, 20.22], [-1.346, 2.85, 20.186], [1.434, 3.911, 20.547], [0.338, 7.29, 20.529], [-3.216, 4.311, 21.87]]}}, {"contact_face": "(11-21)", "contact_strains_percent": [3.2, -4.1], "area_angstrom2": 57.3, "formula": "As51B45Lu20Si25", "electron_barrier_eV": 1.14, "hole_barrier_eV": 0.62, "interface_energy_J_per_m2": 0.32, "rough_electron_barriers_at_the_semiconductors_upper_and_lower_faces_from_the_field_in_its_middle_eV": [1.05, 1.24], "k_mesh": [4, 4, 1], "largest_force_eV_per_angstrom": 0.035, "relaxation_settled": true, "thickest_mixed_layer_angstrom": 1.0, "contact_atoms": 45, "contact_atoms_over_3.6_angstrom_from_the_semiconductors": 30, "structure_from_the_learned_potential": {"lattice_angstrom": [[3.384, 6.769, 0.0], [-6.769, 3.384, 0.0], [-3.142, 1.989, 39.213]], "species": ["Si", "Lu", "Si", "Lu", "Lu", "Si", "Si", "Si", "As", "Lu", "Lu", "Si", "Lu", "As", "As", "As", "As", "As", "B", "B", "B", "B", "B", "As", "As", "As", "As", "As", "B", "B", "B", "B", "B", "As", "As", "As", "As", "As", "B", "B", "B", "B", "B", "As", "As", "As", "As", "As", "B", "B", "B", "B", "B", "As", "As", "As", "As", "As", "B", "B", "B", "B", "B", "As", "As", "As", "As", "As", "B", "B", "B", "B", "B", "As", "As", "As", "As", "As", "B", "B", "B", "B", "B", "As", "As", "As", "As", "As", "B", "B", "B", "B", "B", "As", "As", "As", "As", "As", "B", "B", "B", "B", "B", "As", "As", "As", "As", "As", "Lu", "Lu", "Lu", "Si", "Lu", "Lu", "Si", "Si", "Si", "Si", "Si", "Lu", "Lu", "Lu", "Si", "Si", "Si", "Si", "Si", "Lu", "Lu", "Lu", "Si", "Si", "Si", "Si", "Si", "Lu", "Lu", "Lu", "Si", "Si", "Si"], "cartesian_positions_angstrom": [[-1.06, 8.568, -16.46], [-1.609, 5.749, -16.45], [-3.749, 7.857, -16.407], [-4.991, 4.735, -16.257], [1.615, 7.035, -16.206], [-2.492, 3.01, -15.889], [0.708, 4.141, -15.665], [-3.003, 9.587, -14.632], [-3.027, 4.601, -14.231], [-3.82, 7.186, -13.669], [-0.498, 8.716, -13.557], [1.621, 6.419, -13.447], [-0.49, 4.65, -13.09], [-1.656, 6.801, -11.559], [-5.07, 3.68, -11.391], [-5.14, 6.283, -11.38], [-1.739, 2.996, -11.267], [1.738, 7.243, -11.255], [-3.37, 6.731, -10.267], [-0.032, 6.842, -10.215], [-6.71, 3.467, -10.145], [-0.003, 3.294, -10.132], [-3.42, 3.386, -10.118], [-3.404, 8.456, -9.065], [0.023, 5.086, -9.048], [-3.327, 5.09, -8.97], [-0.065, 8.474, -8.923], [0.019, 1.685, -8.853], [1.697, 5.079, -7.825], [-1.656, 5.084, -7.793], [-1.741, 8.453, -7.775], [-5.031, 5.084, -7.747], [-1.717, 1.694, -7.746], [1.684, 6.758, -6.585], [1.706, 3.401, -6.584], [-1.696, 6.766, -6.581], [-1.688, 3.398, -6.577], [-5.077, 3.379, -6.573], [-0.004, 6.766, -5.385], [-3.382, 3.384, -5.38], [-3.382, 6.773, -5.38], [-6.774, 3.386, -5.385], [0.007, 3.389, -5.387], [-3.38, 1.691, -4.188], [-3.388, 5.079, -4.187], [-3.381, 8.465, -4.187], [0.0, 1.695, -4.191], [-0.001, 5.078, -4.187], [1.692, 5.077, -2.992], [-1.692, 1.692, -2.992], [-1.692, 5.077, -2.992], [-1.692, 8.461, -2.992], [-5.077, 5.077, -2.992], [1.692, 6.769, -1.795], [-1.692, 3.384, -1.795], [-1.692, 6.769, -1.795], [-5.077, 3.384, -1.795], [1.692, 3.384, -1.795], [-3.384, 6.769, -0.598], [-6.769, 3.384, -0.598], [0.0, 3.384, -0.598], [0.0, 6.769, -0.598], [-3.384, 3.384, -0.598], [-3.384, 8.461, 0.598], [0.0, 1.692, 0.598], [0.0, 5.077, 0.598], [-3.384, 1.692, 0.598], [-3.384, 5.077, 0.598], [-1.692, 5.077, 1.795], [-1.692, 8.461, 1.795], [-5.077, 5.077, 1.795], [1.692, 5.077, 1.795], [-1.692, 1.692, 1.795], [-1.692, 6.769, 2.992], [-5.077, 3.384, 2.992], [-5.077, 6.769, 2.992], [1.692, 6.769, 2.992], [-1.692, 3.384, 2.992], [0.001, 3.38, 4.18], [0.005, 6.764, 4.195], [-3.39, 3.382, 4.182], [-3.381, 6.771, 4.183], [-3.39, 10.156, 4.192], [0.006, 5.055, 5.383], [-3.375, 1.696, 5.389], [-3.388, 5.078, 5.367], [-3.397, 8.461, 5.386], [-0.005, 1.705, 5.389], [-1.697, 5.027, 6.548], [-1.697, 8.466, 6.56], [-5.074, 5.114, 6.565], [-1.684, 1.692, 6.609], [1.684, 5.07, 6.61], [-1.699, 6.716, 7.676], [-5.075, 3.438, 7.71], [1.691, 6.76, 7.795], [-1.689, 3.376, 7.831], [1.687, 3.39, 7.848], [-0.068, 6.734, 8.893], [-6.72, 3.409, 8.916], [-3.302, 6.741, 8.949], [-3.426, 3.388, 8.971], [-0.035, 3.396, 9.141], [-2.936, 8.507, 10.047], [-0.393, 8.396, 10.049], [-3.348, 5.024, 10.29], [-0.084, 1.573, 10.292], [-0.069, 5.242, 10.307], [-4.861, 7.001, 11.188], [-1.945, 3.034, 11.632], [1.228, 6.515, 12.708], [-0.724, 8.555, 12.796], [-5.615, 4.327, 12.877], [-1.941, 5.819, 13.002], [-3.105, 8.391, 13.126], [0.184, 3.78, 13.335], [-3.352, 3.719, 14.4], [2.834, 6.37, 15.057], [0.178, 5.453, 15.121], [-4.464, 6.908, 15.232], [-1.024, 2.465, 15.435], [-1.255, 8.092, 15.536], [-5.364, 4.162, 15.739], [-2.097, 5.305, 15.814], [1.003, 7.383, 17.052], [-2.935, 6.651, 17.671], [-5.539, 5.771, 17.616], [-3.431, 3.81, 17.822], [-0.177, 4.972, 17.948], [-3.355, 9.576, 17.932], [-1.052, 2.189, 18.295], [-0.989, 7.862, 18.349], [2.04, 4.33, 19.587], [-1.868, 3.547, 20.159], [-4.491, 2.702, 20.189], [0.989, 7.474, 20.355], [0.862, 1.908, 20.441], [-2.293, 6.501, 20.505], [-3.388, 9.295, 20.824], [0.035, 4.778, 20.853], [-3.664, 4.651, 22.064]]}, "structure_relaxed_in_r2scan": {"lattice_angstrom": [[3.384, 6.769, 0.0], [-6.769, 3.384, 0.0], [-3.061, 1.844, 39.383]], "species": ["Si", "Lu", "Si", "Lu", "Lu", "Si", "Si", "Si", "As", "Lu", "Lu", "Si", "Lu", "As", "As", "As", "As", "As", "B", "B", "B", "B", "B", "As", "As", "As", "As", "As", "B", "B", "B", "B", "B", "As", "As", "As", "As", "As", "B", "B", "B", "B", "B", "As", "As", "As", "As", "As", "B", "B", "B", "B", "B", "As", "As", "As", "As", "As", "B", "B", "B", "B", "B", "As", "As", "As", "As", "As", "B", "B", "B", "B", "B", "As", "As", "As", "As", "As", "B", "B", "B", "B", "B", "As", "As", "As", "As", "As", "B", "B", "B", "B", "B", "As", "As", "As", "As", "As", "B", "B", "B", "B", "B", "As", "As", "As", "As", "As", "Lu", "Lu", "Lu", "Si", "Lu", "Lu", "Si", "Si", "Si", "Si", "Si", "Lu", "Lu", "Lu", "Si", "Si", "Si", "Si", "Si", "Lu", "Lu", "Lu", "Si", "Si", "Si", "Si", "Si", "Lu", "Lu", "Lu", "Si", "Si", "Si"], "cartesian_positions_angstrom": [[-1.17, 8.613, -16.518], [-1.72, 5.766, -16.555], [-3.838, 7.931, -16.48], [-5.104, 4.798, -16.285], [1.463, 7.1, -16.224], [-2.593, 3.064, -15.899], [0.637, 4.186, -15.725], [-3.129, 9.646, -14.671], [-3.156, 4.632, -14.228], [-3.95, 7.224, -13.742], [-0.62, 8.742, -13.584], [1.534, 6.441, -13.449], [-0.596, 4.65, -13.208], [-1.638, 6.792, -11.54], [-5.045, 3.668, -11.361], [-5.116, 6.302, -11.374], [-1.705, 2.994, -11.262], [1.74, 7.221, -11.249], [-3.351, 6.716, -10.269], [-0.013, 6.826, -10.2], [-6.701, 3.453, -10.137], [0.022, 3.279, -10.122], [-3.398, 3.374, -10.115], [-3.388, 8.444, -9.05], [0.034, 5.069, -9.031], [-3.312, 5.078, -8.966], [-0.047, 8.463, -8.923], [0.032, 1.674, -8.851], [1.709, 5.069, -7.813], [-1.643, 5.074, -7.78], [-1.726, 8.448, -7.77], [-5.018, 5.072, -7.74], [-1.705, 1.684, -7.738], [1.694, 6.75, -6.578], [1.716, 3.391, -6.579], [-1.685, 6.761, -6.576], [-1.679, 3.386, -6.57], [-5.068, 3.372, -6.567], [0.005, 6.762, -5.38], [-3.375, 3.377, -5.376], [-3.374, 6.766, -5.377], [-6.765, 3.382, -5.38], [0.015, 3.384, -5.383], [-3.378, 1.686, -4.185], [-3.386, 5.073, -4.185], [-3.379, 8.459, -4.185], [0.002, 1.691, -4.187], [0.001, 5.074, -4.185], [1.692, 5.077, -2.992], [-1.692, 1.692, -2.992], [-1.692, 5.077, -2.992], [-1.692, 8.461, -2.992], [-5.077, 5.077, -2.992], [1.692, 6.769, -1.795], [-1.692, 3.384, -1.795], [-1.692, 6.769, -1.795], [-5.077, 3.384, -1.795], [1.692, 3.384, -1.795], [-3.384, 6.769, -0.598], [-6.769, 3.384, -0.598], [0.0, 3.384, -0.598], [0.0, 6.769, -0.598], [-3.384, 3.384, -0.598], [-3.384, 8.461, 0.598], [0.0, 1.692, 0.598], [0.0, 5.077, 0.598], [-3.384, 1.692, 0.598], [-3.384, 5.077, 0.598], [-1.692, 5.077, 1.795], [-1.692, 8.461, 1.795], [-5.077, 5.077, 1.795], [1.692, 5.077, 1.795], [-1.692, 1.692, 1.795], [-1.692, 6.769, 2.992], [-5.077, 3.384, 2.992], [-5.077, 6.769, 2.992], [1.692, 6.769, 2.992], [-1.692, 3.384, 2.992], [0.005, 3.386, 4.174], [0.008, 6.771, 4.19], [-3.388, 3.387, 4.18], [-3.378, 6.775, 4.179], [-3.387, 10.16, 4.187], [0.019, 5.065, 5.371], [-3.368, 1.702, 5.384], [-3.38, 5.082, 5.361], [-3.383, 8.465, 5.379], [0.004, 1.71, 5.375], [-1.68, 5.039, 6.529], [-1.686, 8.476, 6.554], [-5.069, 5.126, 6.554], [-1.667, 1.704, 6.593], [1.701, 5.08, 6.595], [-1.675, 6.719, 7.665], [-5.064, 3.454, 7.709], [1.716, 6.775, 7.776], [-1.666, 3.394, 7.809], [1.706, 3.402, 7.831], [-0.035, 6.763, 8.862], [-6.707, 3.412, 8.928], [-3.28, 6.756, 8.932], [-3.405, 3.403, 8.942], [-0.007, 3.423, 9.13], [-2.922, 8.492, 10.026], [-0.352, 8.42, 10.002], [-3.32, 5.043, 10.264], [-0.08, 1.592, 10.298], [-0.009, 5.287, 10.298], [-4.83, 7.0, 11.264], [-1.974, 3.02, 11.639], [1.166, 6.49, 12.727], [-0.762, 8.612, 12.982], [-5.749, 4.345, 13.012], [-1.957, 5.838, 13.086], [-3.142, 8.386, 13.187], [0.152, 3.754, 13.381], [-3.431, 3.732, 14.451], [2.806, 6.349, 15.131], [0.117, 5.405, 15.174], [-4.501, 6.836, 15.285], [-1.079, 2.476, 15.522], [-1.366, 8.099, 15.676], [-5.427, 4.157, 15.846], [-2.145, 5.294, 15.898], [0.936, 7.384, 17.132], [-2.97, 6.631, 17.776], [-5.606, 5.745, 17.716], [-3.472, 3.757, 17.894], [-0.286, 4.958, 18.065], [-3.383, 9.586, 18.084], [-1.098, 2.147, 18.403], [-1.035, 7.838, 18.461], [1.954, 4.351, 19.728], [-1.946, 3.482, 20.281], [-4.532, 2.661, 20.287], [0.978, 7.349, 20.412], [0.781, 1.867, 20.583], [-2.314, 6.494, 20.64], [-3.398, 9.216, 20.967], [-0.045, 4.713, 20.984], [-3.688, 4.572, 22.152]]}}], "notes_on_the_results": {"notes": ["in cells 1, 2 and 3 the two interfaces together are rich in the semiconductor's anions, as the search could choose among a face's endings and add atoms; a real contact with fewer to draw on could have another barrier", "the search could add or remove atoms at the chemical potentials given, as if from a reservoir, and the interface energy includes what that gained; had the two crystals been their only source, with pure elements left over, the same cells would give 0.97 J/m², or less if those elements reacted in turn"]}, "run_times": ["structure search with the learned potential PET-MAD, 3 runs (113 to 141 atoms): 630 to 902 s each on 16 vCPUs (AMD EPYC).", "r²SCAN relaxation in our DFT code, 3 runs (113 to 141 atoms): 196 to 1,057 s each on 16 vCPUs (AMD EPYC, Intel Xeon).", "r²SCAN single point in our DFT code, 3 runs (113 to 141 atoms): 263 to 644 s each on 16 vCPUs (AMD EPYC)."]}